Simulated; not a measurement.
{"formula": "SrCu2GeSe4", "space_group": "Ama2", "property": "point defect", "of": {"defect": "Al on Ge's site"}, "method": {"name": "HSE06 supercell at one k-point, with the atoms held where r²SCAN left them after a search in PBEsol, and corrected for its size", "program": "VASP 6.6.1, with our DFT code for the band gap and the permittivities, and pydefect 0.10.1 for the correction"}, "notes": ["Charges from +1 to −1 were calculated, in a supercell of 48 atoms whose images lie 10.8 Å apart. There, at one mean-value k-point, away from Γ, VASP relaxed eight defect structures with PBEsol, and then, with r²SCAN, the best at each charge that the defect held. A relaxation stops, often at its first step in the second functional, once it is predicted to gain under 4 meV more in the first or 8 meV in the second, and that gain is counted. One that runs out of steps may have up to 50 meV left. The size correction (after Kumagai and Oba) uses a static permittivity of 11.5 to 12.7 by axis.", "Only the nearest neighbours are listed, so longer bonds may be left out.", "The remaining notes are on the crystal's structure and ground state.", "r²SCAN puts Cu's and Ag's filled d levels too high, so such a compound's gap is typically 0.6 to 1.1 eV too narrow, and can close."], "caution": "Some of these results are doubtful; see the notes after them.", "values": {"host_band_gap_eV": 1.7, "stable_charges": [0, -1], "transition_levels": [{"charges": "0/-1", "above_valence_band_eV": null, "below_conduction_band_eV": null}]}, "structure": {"cell": {"a": 10.763, "b": 10.816, "c": 6.57}, "sites": [["Sr", "4a", 0, 0, 0], ["Cu", "8c", 0.1301, 0.2189, 0.4054], ["Ge", "4b", 0.25, 0.3536, 0.903], ["Se", "4b", 0.25, 0.0522, 0.2451], ["Se", "4b", 0.25, 0.3934, 0.2587], ["Se", "8c", 0.0765, 0.2471, 0.7589]], "relaxed_in": "r²SCAN", "starting_structure": "a calculated one from the Materials Project"}, "ground_state": {"method": "r²SCAN", "program": "our DFT code", "energy_above_hull_meV_per_atom": 12, "magnetic_order": "none"}, "notes_on_the_results": {"notes": ["VASP then ran HSE06 on two of the defect's structures and on the perfect cell, with the atoms held. Those are the states that were stable in r²SCAN or might become so, and the hybrid hasn't tested any other charge. The valence-band top is the perfect cell's highest level, moved by r²SCAN's step from its k-point to the true top, and the gap of 1.7 eV is HSE06's by our DFT code.", "A carrier is widely spread in the hybrid. In so small a cell its exchange with itself and the size correction then make its level too deep, so that isn't settled. In our tests such acceptors came out 0.15 to 0.35 eV deeper than measured.", "As the Fermi level rises through the gap, the defect's charge goes from 0 to −1. (0/−1) isn't settled, and came out 0.17 eV above the valence-band top and 1.53 eV below the conduction-band bottom. No positive state was found to be stable in the gap.", "Counting from the valence-band top, the study from r²SCAN's energies, in the same gap, has (0/−1) shallow, about 0.09 eV from the valence-band top by a hydrogen-like model.", "At a charge of −1, it has 4 Se at 2.35 to 2.38 Å, where Ge had 4 Se at 2.39 Å. At a charge of 0, with one unpaired electron and 49% of the atoms' spin on five Cu and two Se, it has 4 Se at 2.35 to 2.38 Å, where Ge had 4 Se at 2.39 Å.", "At a charge of 0 a carrier has a wide orbital, which in so small a cell gains up to 0.11 eV too much by exchange with itself, so it may be bound that much less."], "on_the_method": {"known_error": "Only two deep acceptors' levels were checked, which were 0.06 and 0.13 eV deeper than measured."}}, "run_times": {"this_property": ["Our DFT code, r²SCAN single point (16 atoms, 32 k-points): 11 s on 4 vCPUs (Intel Xeon 6975P-C).", "Our DFT code, HSE06 single point with band energies (16 atoms, 63 k-points, bands at 3 k-points): 6.8 min on 16 vCPUs (Intel Xeon).", "Our DFT code, r²SCAN single point with band energies (16 atoms, 63 k-points, bands at 4 k-points): 29 s on 4 vCPUs (Intel Xeon).", "Our DFT code, r²SCAN DFPT Γ-point phonons, permittivity and Born charges with their ground state (16 atoms, 75 k-points, 320-point k-mesh for the density and further k-points of its own for the field's response): 8.2 min on 16 vCPUs (AMD EPYC).", "pydefect, finite-size charge corrections, 9 runs: 2 to 4 s each on 4 vCPUs, summing to 27 s.", "Its runs, timed or not, include those on the perfect crystal, and the semilocal search for the defect's structures."]}}